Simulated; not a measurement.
{"formula": "MgNiSn2", "space_group": "Cmcm", "property": "relaxed structure and formation energy", "method": {"name": "r²SCAN", "program": "dft", "known_error": "On alloys and other crystals with few anions or none in our tests, it missed measured formation enthalpies by 0.05 eV per atom and volumes by 1.5% on average. Its competing phases and elements may have used any of our builds. Put on one zero, their energies agreed within 0.13 meV per atom in nine of ten, but about one magnetic run in fifty ended in another state."}, "notes": ["A learned potential took the relaxation's first steps, and DFT finished it. No distortion of lower symmetry was looked for, except any that an order of spins or orbitals brings, so the crystal may be unstable against one.", "The values with spin–orbit coupling rest on a further run, with no atom moved. All the others leave it out.", "The hull is built from a list of measured and predicted phases of these elements, in the same method. Most of those were relaxed by a learned potential and then loosely by DFT, which in a few left the potential's cell as it was.", "In our tests the cohesive energies of 22 transition metals missed by 0.4 eV per atom on average, and a compound carries its elements' errors in proportion.", "The states at the Fermi level are averaged over about 0.1 eV.", "The formation energy is relative to hcp Mg, ferromagnetic fcc Ni and grey Sn.", "r²SCAN puts grey tin, the reference for Sn, about 0.1 eV per atom too far below white tin, the metal (against the real difference in Mehl et al., arXiv:2010.07168). So a metal's formation energy can be about 0.1 eV too high for each Sn atom, as our fit to measured intermetallics also finds, with a wide scatter. That changes its energy above the hull only where elemental Sn is a competing phase."], "caution": "Some of these results are doubtful; see the notes after them.", "values": {"formation_energy_eV_per_atom": -0.115, "energy_above_hull_meV_per_atom": 90, "cohesive_energy_eV_per_atom": 3.34, "band_gap_eV": 0.0, "states_at_fermi_level_per_eV_per_atom": 0.37, "unenhanced_sommerfeld_coefficient_mJ_per_K2_per_mol_of_atoms": 0.88, "density_g_per_cm3": 6.74, "volume_Å3_per_atom": 19.72, "magnetic_order": "none", "formation_energy_with_spin_orbit_eV_per_atom": -0.113, "band_gap_with_spin_orbit_eV": 0.0, "states_at_fermi_level_with_spin_orbit_per_eV_per_atom": 0.37, "dimensions_of_bonding": 3, "is_polar": false, "nearest_neighbours_Å": {"Ni–Sn": 2.66, "Mg–Ni": 2.81}, "neighbours": {"Mg": "3 Ni (1 at 2.81 and 2 at 3.00 Å) and 10 Sn (4 at 3.17, 4 at 3.30 and 2 at 3.35 Å)", "Ni": "6 Sn (4 at 2.66 and 2 at 2.71 Å) and 3 Mg (1 at 2.81 and 2 at 3.00 Å)", "Sn": "3 Ni (2 at 2.66 and 1 at 2.71 Å), 4 Sn (1 at 2.98, 2 at 3.02 and 1 at 3.17 Å) and 5 Mg (2 at 3.17, 2 at 3.30 and 1 at 3.35 Å)"}, "lowest_mixture_of_other_formulas": [{"formula": "MgNiSn", "space_group": "Pnma", "share_of_atoms": 0.75, "formation_energy_eV_per_atom": -0.274, "structure_is_from": "Alexandria"}, {"formula": "Sn", "share_of_atoms": 0.25}], "energy_above_that_mixture_meV_per_atom": 90}, "structure": {"cell": {"a": 4.023, "b": 10.053, "c": 7.803}, "sites": [["Mg", "4c", 0, 0.063, 0.25], ["Ni", "4c", 0, 0.7837, 0.25], ["Sn", "8f", 0, 0.3563, 0.0468]], "relaxed_in": "r²SCAN", "before_relaxation": {"source": "a guess, made by putting other elements into a known structure and scaling its cell", "space_group": "Cmcm", "cell": {"a": 4.04, "b": 10.049, "c": 7.807}, "sites": [["Mg", "4c", 0, 0.0638, 0.25], ["Ni", "4c", 0, 0.7833, 0.25], ["Sn", "8f", 0, 0.3529, 0.0466]]}}, "notes_on_the_results": {"notes": ["Learned potentials relaxed some other structures of this formula and put them higher, and DFT didn't calculate them, so one may still be lower.", "The relaxed crystal is itself among the listed phases, one from Alexandria.", "No lower state came from starting with parallel or opposed spins."]}, "run_times": {"relaxation_and_ground_state": ["The learned potential PET-OMat, first guess at the structure, which DFT may not use (8 atoms): 11 s on 4 vCPUs (AMD EPYC).", "r²SCAN single point, 8 runs (8 atoms): from 9 s (240 k-points, light settings) to 26 s (240 k-points, spin-polarised, light settings) on 4 vCPUs (AMD EPYC), summing to 2.1 min.", "r²SCAN single point, 4 runs (16 atoms, spin-polarised, light settings): from 9 s (120 k-points) to 16 s (150 k-points) on 16 vCPUs (AMD EPYC), summing to 48 s.", "r²SCAN relaxation, 2 runs (8 atoms, 5 steps): 11 s (240 k-points) and 16 s (600 k-points) on 16 vCPUs (AMD EPYC).", "r²SCAN single point with band energies (8 atoms, 288 k-points, bands at 270 k-points): 9 s on 16 vCPUs (AMD EPYC).", "r²SCAN single point with density of states (8 atoms, 108 k-points, 864-point k-mesh for the density of states): 19 s on 4 vCPUs (AMD EPYC).", "r²SCAN+SOC single point with density of states (8 atoms, 108 k-points, 864-point k-mesh for the density of states): 25 s on 16 vCPUs (AMD EPYC).", "Together these used 40 vCPU-minutes."]}}